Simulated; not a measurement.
{"material": "amorphous Si₀.₉Hf₀.₁O₂ on Ge", "family": "amorphous insulators on silicon, germanium and other cubic channels", "design": {"channel": "Ge", "host": "Si", "guest": "Hf", "share": 0.1, "nitrogen": 0}, "what": "one periodic stack of amorphous Si₀.₉Hf₀.₁O₂ and Ge(001), with two interfaces", "formula": "Hf5Ge88O110Si42", "method": "A stack is periodic, with two abrupt interfaces on Ge(001), and has no native oxide, interlayer, hydrogen or fixed charge. The insulator has just enough extra anions to take the electrons of the faces' cut bonds. The insulator was melted and quenched between the faces by the learned potential PET-MAD, with every mass set to 25 u, under restraints that keep the channel whole, its back bonds free of anions, the anions apart and the film unpolarised. Then r²SCAN relaxed it for up to about eight steps at one k-point, with the channel's inner planes held, and lined up the two sides by the potentials at their atoms. The insulator's edges are medians over 6 cells of the glass alone, which PET-MAD quenched and r²SCAN relaxed. They are from PBE0 with 1/ε∞ of exact exchange, in one snapshot of PET-MAD's zero-point and 300 K vibrations. The channel's edges are HSE06's at r²SCAN's lattice, with the valence edge raised as spin–orbit coupling raises r²SCAN's. The code is our DFT code, but for the channel's lattice and spin–orbit shift and the glass's ε∞, which are VASP's.", "check_against_measurements": {"summary": "This method failed its check, against internal photoemission from one group on 12 channels and photoemission from seven groups on silicon. Between channels, a change in the insulator's conduction edge over the channel's valence edge was 0.68 eV off (root mean square), where 0.5 was allowed and predicting no change gives 0.70. A change of insulator was 0.69 eV off for electrons, against 0.64, and 0.87 for holes, against 0.92. Without silica, both were about twice as far off as predicting no change. Against internal photoemission, the conduction edges of insulators other than silica lay 0.5 eV too low on silicon, on average, and 0.5 eV too high on germanium. Barriers for holes were 0.7 eV too high on average, and Al₂O₃'s and HfO₂'s on silicon 0.9 to 2.3 eV too high. Nine of the alloy channels weren't compared, SiGe among them. The channel's gap, which the barrier for electrons subtracts, is unchecked, as are the density, the permittivity and the bonds.", "properties": {}}, "caveats": ["The potential feels no long-range field, and it sets where the ions near the interface end up, and so the interface's dipole. Melting eight pairs again in r²SCAN moved their mean barriers by up to 0.7 eV, and the standard errors leave that out.", "A stack has a gap if r²SCAN gives it over 0.3 eV at its one k-point. The others are averaged in, and the mean is unsound if they are the majority.", "By our own rule, a cell is partly crystallised if its cations' strongest Bragg peak is over half a perfect crystal's. Glassy ones have 0.15 to 0.4 of it, and some lie between.", "The hybrid's gaps of these glasses can miss those of real films by about 2 eV either way. Silica's is 9.9 eV against a measured 8.9 (Afanas'ev and Stesmans, 2000)."], "this_stack": {"electron_barrier_ev": 3.742, "hole_barrier_ev": 4.772, "r2scan_gap_at_one_k_point_ev": 0.857}, "mean_of_all_stacks": {"electron_barrier_ev": 4.403, "hole_barrier_ev": 4.111, "percent_with_a_gap": 80.0}, "partly_crystallised": false, "strongest_bragg_peak_of_the_cations": 0.244, "mean_atom_of_the_channel_faces": {"bonds_to_insulator_anions": 1.938, "bonds_to_insulator_cations": 0.0, "bonds_along_the_face": 0.0, "share_with_under_four_bonds": 0.125}, "largest_force_left_ev_angstrom": 1.712, "quench_ps": 13.8, "structure_from_learned_potential": {"lattice_angstrom": [[11.361, 0.0, 0.0], [0.0, 11.361, 0.0], [0.0, 0.0, 32.935]], "sites_fractional": [["Ge", 0.0332, 0.008, 0.4211], ["Ge", 0.2353, 0.2274, 0.4245], ["Ge", 0.0259, 0.552, 0.4366], ["Ge", 0.2835, 0.719, 0.4424], ["Ge", 0.4271, 0.9434, 0.4319], ["Ge", 0.7667, 0.1993, 0.4373], ["Ge", 0.5341, 0.5012, 0.4276], ["Ge", 0.7193, 0.7375, 0.4321], ["Ge", 0.1166, 0.3838, 0.3925], ["Ge", 0.379, 0.1132, 0.3854], ["Ge", 0.1512, 0.8566, 0.3893], ["Ge", 0.3858, 0.6104, 0.3873], ["Ge", 0.6544, 0.3587, 0.3916], ["Ge", 0.881, 0.1094, 0.3822], ["Ge", 0.6058, 0.8782, 0.3901], ["Ge", 0.8747, 0.6377, 0.39], ["Ge", 0.9988, 0.2556, 0.3457], ["Ge", 0.249, 0.9969, 0.3432], ["Ge", 0.0042, 0.7536, 0.3462], ["Ge", 0.2458, 0.4966, 0.3465], ["Ge", 0.5078, 0.2501, 0.3474], ["Ge", 0.7406, 0.9916, 0.3449], ["Ge", 0.4975, 0.748, 0.3447], ["Ge", 0.7577, 0.5007, 0.3469], ["Ge", 0.125, 0.125, 0.3018], ["Ge", 0.375, 0.375, 0.3018], ["Ge", 0.125, 0.625, 0.3018], ["Ge", 0.375, 0.875, 0.3018], ["Ge", 0.625, 0.125, 0.3018], ["Ge", 0.875, 0.375, 0.3018], ["Ge", 0.625, 0.625, 0.3018], ["Ge", 0.875, 0.875, 0.3018], ["Ge", 0.0, 0.0, 0.2587], ["Ge", 0.25, 0.25, 0.2587], ["Ge", 0.0, 0.5, 0.2587], ["Ge", 0.25, 0.75, 0.2587], ["Ge", 0.5, 0.0, 0.2587], ["Ge", 0.75, 0.25, 0.2587], ["Ge", 0.5, 0.5, 0.2587], ["Ge", 0.75, 0.75, 0.2587], ["Ge", 0.125, 0.375, 0.2156], ["Ge", 0.375, 0.125, 0.2156], ["Ge", 0.125, 0.875, 0.2156], ["Ge", 0.375, 0.625, 0.2156], ["Ge", 0.625, 0.375, 0.2156], ["Ge", 0.875, 0.125, 0.2156], ["Ge", 0.625, 0.875, 0.2156], ["Ge", 0.875, 0.625, 0.2156], ["Ge", 0.0, 0.25, 0.1725], ["Ge", 0.25, 0.0, 0.1725], ["Ge", 0.0, 0.75, 0.1725], ["Ge", 0.25, 0.5, 0.1725], ["Ge", 0.5, 0.25, 0.1725], ["Ge", 0.75, 0.0, 0.1725], ["Ge", 0.5, 0.75, 0.1725], ["Ge", 0.75, 0.5, 0.1725], ["Ge", 0.125, 0.125, 0.1294], ["Ge", 0.375, 0.375, 0.1294], ["Ge", 0.125, 0.625, 0.1294], ["Ge", 0.375, 0.875, 0.1294], ["Ge", 0.625, 0.125, 0.1294], ["Ge", 0.875, 0.375, 0.1294], ["Ge", 0.625, 0.625, 0.1294], ["Ge", 0.875, 0.875, 0.1294], ["Ge", 0.9988, 0.9984, 0.0847], ["Ge", 0.2503, 0.2573, 0.0874], ["Ge", 0.0035, 0.4989, 0.0821], ["Ge", 0.2563, 0.7419, 0.0881], ["Ge", 0.5041, 0.9989, 0.0898], ["Ge", 0.7676, 0.2417, 0.084], ["Ge", 0.5055, 0.5007, 0.0834], ["Ge", 0.7546, 0.7453, 0.0838], ["Ge", 0.1432, 0.3801, 0.0381], ["Ge", 0.3851, 0.1323, 0.0513], ["Ge", 0.1357, 0.8715, 0.0488], ["Ge", 0.377, 0.6298, 0.0407], ["Ge", 0.6542, 0.3836, 0.0443], ["Ge", 0.8898, 0.1161, 0.0332], ["Ge", 0.6252, 0.8787, 0.0465], ["Ge", 0.8865, 0.6324, 0.0361], ["Ge", 0.0753, 0.2049, 0.9979], ["Ge", 0.2694, 0.9974, 0.0125], ["Ge", 0.0389, 0.7505, 0.9981], ["Ge", 0.2456, 0.5367, 0.9895], ["Ge", 0.5353, 0.2351, 0.0134], ["Ge", 0.7211, 0.0055, 0.9963], ["Ge", 0.4694, 0.7948, 0.0043], ["Ge", 0.7851, 0.4856, 0.991], ["O", 0.4581, 0.0357, 0.5919], ["O", 0.401, 0.222, 0.8227], ["O", 0.1608, 0.4683, 0.7365], ["O", 0.6179, 0.1217, 0.9908], ["O", 0.7441, 0.0459, 0.7119], ["Si", 0.9048, 0.5592, 0.5277], ["O", 0.206, 0.2177, 0.5607], ["O", 0.7746, 0.736, 0.9004], ["O", 0.8494, 0.0042, 0.536], ["O", 0.1987, 0.1731, 0.6383], ["O", 0.7752, 0.6142, 0.5216], ["O", 0.2884, 0.2825, 0.4708], ["O", 0.3755, 0.6077, 0.8278], ["O", 0.4482, 0.0079, 0.8135], ["O", 0.5454, 0.8386, 0.8627], ["O", 0.9752, 0.6578, 0.5549], ["Si", 0.0508, 0.6179, 0.5946], ["O", 0.9707, 0.6675, 0.8701], ["O", 0.0569, 0.0947, 0.5162], ["O", 0.7256, 0.2686, 0.685], ["O", 0.7352, 0.8338, 0.47], ["O", 0.9085, 0.8066, 0.665], ["Si", 0.0393, 0.5452, 0.8684], ["O", 0.3669, 0.903, 0.9847], ["Si", 0.6445, 0.5912, 0.6392], ["O", 0.6518, 0.2315, 0.9175], ["O", 0.2186, 0.0936, 0.8067], ["O", 0.0905, 0.2853, 0.9521], ["O", 0.6923, 0.0156, 0.5967], ["Si", 0.9341, 0.1415, 0.8864], ["O", 0.9509, 0.967, 0.464], ["O", 0.3538, 0.9527, 0.8818], ["O", 0.6459, 0.222, 0.8381], ["O", 0.0906, 0.7235, 0.6245], ["O", 0.563, 0.0359, 0.6631], ["Si", 0.1423, 0.0904, 0.5548], ["Si", 0.9347, 0.4018, 0.5999], ["O", 0.0492, 0.0691, 0.5918], ["O", 0.6819, 0.6289, 0.5935], ["O", 0.0412, 0.4798, 0.9122], ["O", 0.4896, 0.3198, 0.971], ["O", 0.3028, 0.8837, 0.7619], ["Si", 0.8691, 0.725, 0.7822], ["Si", 0.2901, 0.492, 0.5707], ["Si", 0.2564, 0.5773, 0.7339], ["O", 0.7074, 0.9356, 0.9493], ["O", 0.0586, 0.0185, 0.7416], ["Hf", 0.6275, 0.8107, 0.9153], ["O", 0.9006, 0.3941, 0.9721], ["O", 0.7042, 0.8275, 0.5529], ["O", 0.3341, 0.4157, 0.5323], ["O", 0.5715, 0.0467, 0.882], ["O", 0.7231, 0.526, 0.9438], ["O", 0.4189, 0.2338, 0.9033], ["O", 0.9064, 0.4349, 0.5527], ["O", 0.144, 0.6456, 0.4499], ["O", 0.5544, 0.6655, 0.5269], ["O", 0.0025, 0.7723, 0.7843], ["O", 0.1088, 0.2996, 0.7965], ["Si", 0.5777, 0.079, 0.6164], ["Si", 0.7619, 0.1834, 0.7221], ["O", 0.1361, 0.6453, 0.9759], ["O", 0.0517, 0.3232, 0.6063], ["Si", 0.0201, 0.9197, 0.9192], ["O", 0.6737, 0.2127, 0.7593], ["O", 0.3124, 0.3221, 0.7635], ["O", 0.3817, 0.8874, 0.6908], ["O", 0.5384, 0.7427, 0.9611], ["O", 0.749, 0.6321, 0.6706], ["Si", 0.5288, 0.2991, 0.925], ["Si", 0.3427, 0.273, 0.8649], ["O", 0.8152, 0.7524, 0.7378], ["Si", 0.5471, 0.1153, 0.4922], ["O", 0.1219, 0.2392, 0.7216], ["O", 0.2103, 0.6655, 0.7724], ["O", 0.1037, 0.7843, 0.705], ["O", 0.4441, 0.0267, 0.4772], ["O", 0.4199, 0.8414, 0.5447], ["O", 0.8024, 0.0949, 0.8772], ["O", 0.9937, 0.1202, 0.6712], ["O", 0.5755, 0.4001, 0.7936], ["O", 0.2722, 0.6361, 0.69], ["Si", 0.1883, 0.2811, 0.6047], ["O", 0.1261, 0.124, 0.4382], ["Si", 0.6727, 0.2975, 0.7979], ["Si", 0.8717, 0.7693, 0.8671], ["Hf", 0.1276, 0.8632, 0.7562], ["O", 0.9399, 0.8873, 0.8803], ["O", 0.6255, 0.1481, 0.4517], ["Hf", 0.3752, 0.7454, 0.6587], ["O", 0.3404, 0.6879, 0.492], ["O", 0.1552, 0.888, 0.9096], ["O", 0.1761, 0.0909, 0.9835], ["Si", 0.2653, 0.8411, 0.8837], ["Si", 0.6947, 0.3177, 0.6399], ["O", 0.5215, 0.6565, 0.6507], ["O", 0.206, 0.2383, 0.8675], ["O", 0.3715, 0.6121, 0.5701], ["O", 0.9191, 0.2776, 0.9011], ["Si", 0.837, 0.4799, 0.8231], ["O", 0.5472, 0.9391, 0.7371], ["Si", 0.6608, 0.5243, 0.9001], ["O", 0.7994, 0.3596, 0.8016], ["O", 0.4855, 0.2346, 0.5104], ["O", 0.4698, 0.4352, 0.4703], ["O", 0.3205, 0.5089, 0.9437], ["Si", 0.132, 0.1921, 0.8278], ["O", 0.1127, 0.939, 0.6505], ["O", 0.8433, 0.5853, 0.7905], ["Si", 0.6329, 0.9664, 0.6987], ["O", 0.6335, 0.4473, 0.6418], ["O", 0.5497, 0.427, 0.9027], ["O", 0.6848, 0.8459, 0.6805], ["Si", 0.0508, 0.8135, 0.6608], ["Si", 0.4189, 0.7023, 0.5332], ["O", 0.3782, 0.0891, 0.7465], ["O", 0.748, 0.5024, 0.8622], ["Si", 0.2448, 0.6637, 0.8208], ["Hf", 0.4107, 0.4356, 0.795], ["Si", 0.6712, 0.1466, 0.8782], ["O", 0.8975, 0.1965, 0.7368], ["O", 0.6273, 0.0455, 0.5238], ["Si", 0.7186, 0.9683, 0.5509], ["O", 0.1681, 0.5729, 0.8496], ["O", 0.3271, 0.8438, 0.6132], ["Si", 0.0897, 0.0752, 0.6386], ["Si", 0.6803, 0.688, 0.5484], ["O", 0.6277, 0.6133, 0.4449], ["O", 0.9691, 0.5276, 0.6211], ["O", 0.5675, 0.6312, 0.8936], ["O", 0.2246, 0.7977, 0.8374], ["Si", 0.1743, 0.3331, 0.7532], ["O", 0.969, 0.4575, 0.8391], ["O", 0.1597, 0.5487, 0.5732], ["Si", 0.9258, 0.0622, 0.5001], ["O", 0.9612, 0.5258, 0.484], ["O", 0.6069, 0.2216, 0.6178], ["O", 0.2815, 0.3913, 0.6074], ["Si", 0.7928, 0.7572, 0.6889], ["O", 0.9945, 0.0614, 0.9222], ["Si", 0.9853, 0.3632, 0.9333], ["Si", 0.403, 0.9478, 0.7347], ["Si", 0.0186, 0.1399, 0.7194], ["O", 0.3578, 0.4134, 0.8574], ["O", 0.3862, 0.5406, 0.749], ["Si", 0.3635, 0.9332, 0.5774], ["Si", 0.3953, 0.3402, 0.4964], ["Hf", 0.3965, 0.569, 0.893], ["O", 0.9829, 0.8476, 0.9601], ["O", 0.3261, 0.7248, 0.902], ["O", 0.012, 0.1358, 0.845], ["O", 0.8104, 0.7853, 0.8229], ["O", 0.2477, 0.9935, 0.5563], ["O", 0.8212, 0.3338, 0.6173], ["Si", 0.4796, 0.9613, 0.8581], ["O", 0.8564, 0.1789, 0.4814], ["Si", 0.3588, 0.1066, 0.7949]]}, "structure_after_r2scan": {"lattice_angstrom": [[11.361, 0.0, 0.0], [0.0, 11.361, 0.0], [0.0, 0.0, 32.935]], "sites_fractional": [["Ge", 0.0233, 0.0099, 0.422], ["Ge", 0.2305, 0.2228, 0.4247], ["Ge", 0.0126, 0.5316, 0.435], ["Ge", 0.2568, 0.7061, 0.44], ["Ge", 0.4096, 0.9474, 0.4371], ["Ge", 0.751, 0.2017, 0.4357], ["Ge", 0.5201, 0.4971, 0.4264], ["Ge", 0.7298, 0.7074, 0.4356], ["Ge", 0.1158, 0.3766, 0.391], ["Ge", 0.3792, 0.1118, 0.3858], ["Ge", 0.1444, 0.8579, 0.3929], ["Ge", 0.3817, 0.6151, 0.3871], ["Ge", 0.6456, 0.3584, 0.3919], ["Ge", 0.8753, 0.1119, 0.3826], ["Ge", 0.5991, 0.9095, 0.3973], ["Ge", 0.8773, 0.6252, 0.3866], ["Ge", 0.9964, 0.2529, 0.3449], ["Ge", 0.2477, 0.995, 0.3442], ["Ge", 0.0054, 0.7553, 0.346], ["Ge", 0.2453, 0.497, 0.3458], ["Ge", 0.5038, 0.248, 0.3466], ["Ge", 0.7408, 0.9898, 0.3448], ["Ge", 0.5065, 0.755, 0.3483], ["Ge", 0.7494, 0.4952, 0.3455], ["Ge", 0.125, 0.125, 0.3018], ["Ge", 0.375, 0.375, 0.3018], ["Ge", 0.125, 0.625, 0.3018], ["Ge", 0.375, 0.875, 0.3018], ["Ge", 0.625, 0.125, 0.3018], ["Ge", 0.875, 0.375, 0.3018], ["Ge", 0.625, 0.625, 0.3018], ["Ge", 0.875, 0.875, 0.3018], ["Ge", 0.0, 0.0, 0.2587], ["Ge", 0.25, 0.25, 0.2587], ["Ge", 0.0, 0.5, 0.2587], ["Ge", 0.25, 0.75, 0.2587], ["Ge", 0.5, 0.0, 0.2587], ["Ge", 0.75, 0.25, 0.2587], ["Ge", 0.5, 0.5, 0.2587], ["Ge", 0.75, 0.75, 0.2587], ["Ge", 0.125, 0.375, 0.2156], ["Ge", 0.375, 0.125, 0.2156], ["Ge", 0.125, 0.875, 0.2156], ["Ge", 0.375, 0.625, 0.2156], ["Ge", 0.625, 0.375, 0.2156], ["Ge", 0.875, 0.125, 0.2156], ["Ge", 0.625, 0.875, 0.2156], ["Ge", 0.875, 0.625, 0.2156], ["Ge", 0.0, 0.25, 0.1725], ["Ge", 0.25, 0.0, 0.1725], ["Ge", 0.0, 0.75, 0.1725], ["Ge", 0.25, 0.5, 0.1725], ["Ge", 0.5, 0.25, 0.1725], ["Ge", 0.75, 0.0, 0.1725], ["Ge", 0.5, 0.75, 0.1725], ["Ge", 0.75, 0.5, 0.1725], ["Ge", 0.125, 0.125, 0.1294], ["Ge", 0.375, 0.375, 0.1294], ["Ge", 0.125, 0.625, 0.1294], ["Ge", 0.375, 0.875, 0.1294], ["Ge", 0.625, 0.125, 0.1294], ["Ge", 0.875, 0.375, 0.1294], ["Ge", 0.625, 0.625, 0.1294], ["Ge", 0.875, 0.875, 0.1294], ["Ge", 0.9937, 0.0016, 0.085], ["Ge", 0.247, 0.26, 0.0876], ["Ge", 0.9981, 0.4996, 0.082], ["Ge", 0.2511, 0.745, 0.0885], ["Ge", 0.5003, 0.002, 0.0901], ["Ge", 0.7645, 0.2443, 0.0836], ["Ge", 0.5017, 0.5028, 0.0842], ["Ge", 0.7492, 0.7485, 0.0845], ["Ge", 0.1345, 0.3789, 0.0379], ["Ge", 0.3772, 0.1317, 0.0509], ["Ge", 0.1271, 0.8727, 0.0489], ["Ge", 0.368, 0.6284, 0.0414], ["Ge", 0.6442, 0.3828, 0.0442], ["Ge", 0.8815, 0.1156, 0.0322], ["Ge", 0.6169, 0.8786, 0.0465], ["Ge", 0.8735, 0.6316, 0.0363], ["Ge", 0.0655, 0.206, 0.9977], ["Ge", 0.2593, 0.9987, 0.0123], ["Ge", 0.0243, 0.7499, 0.0001], ["Ge", 0.2312, 0.5378, 0.9912], ["Ge", 0.5258, 0.235, 0.0134], ["Ge", 0.7076, 0.0064, 0.996], ["Ge", 0.4572, 0.7946, 0.0063], ["Ge", 0.767, 0.4873, 0.9907], ["O", 0.4325, 0.041, 0.5906], ["O", 0.371, 0.2154, 0.825], ["O", 0.1259, 0.4751, 0.7378], ["O", 0.6077, 0.1242, 0.9892], ["O", 0.7134, 0.0535, 0.7106], ["Si", 0.8791, 0.5639, 0.5254], ["O", 0.1811, 0.2251, 0.5605], ["O", 0.7497, 0.7302, 0.9013], ["O", 0.828, 0.0085, 0.5353], ["O", 0.1703, 0.1803, 0.6377], ["O", 0.7484, 0.6211, 0.5214], ["O", 0.275, 0.2835, 0.4714], ["O", 0.3447, 0.6155, 0.8273], ["O", 0.4108, 0.9996, 0.8138], ["O", 0.5255, 0.8485, 0.8653], ["O", 0.9516, 0.6627, 0.5517], ["Si", 0.0226, 0.6259, 0.5929], ["O", 0.9444, 0.668, 0.8693], ["O", 0.0347, 0.1027, 0.5153], ["O", 0.6977, 0.2761, 0.6827], ["O", 0.6955, 0.8491, 0.4506], ["O", 0.8743, 0.8129, 0.6648], ["Si", 0.0106, 0.5441, 0.8674], ["O", 0.3577, 0.9032, 0.9852], ["Si", 0.6133, 0.5982, 0.6389], ["O", 0.6208, 0.2391, 0.9162], ["O", 0.1839, 0.094, 0.8079], ["O", 0.0723, 0.2853, 0.9513], ["O", 0.6663, 0.0175, 0.5967], ["Si", 0.9033, 0.1415, 0.8887], ["O", 0.9317, 0.9712, 0.4639], ["O", 0.3271, 0.9532, 0.8838], ["O", 0.6277, 0.2314, 0.8364], ["O", 0.0567, 0.7329, 0.6231], ["O", 0.5326, 0.0441, 0.662], ["Si", 0.1175, 0.0981, 0.5543], ["Si", 0.9074, 0.4084, 0.5979], ["O", 0.0214, 0.0789, 0.5907], ["O", 0.6519, 0.6426, 0.5938], ["O", 0.0184, 0.4786, 0.911], ["O", 0.4692, 0.3206, 0.9726], ["O", 0.2701, 0.8879, 0.7606], ["Si", 0.8385, 0.7345, 0.7826], ["Si", 0.2646, 0.4992, 0.57], ["Si", 0.2208, 0.5844, 0.7335], ["O", 0.687, 0.9355, 0.949], ["O", 0.0275, 0.0284, 0.7398], ["Hf", 0.6056, 0.8097, 0.917], ["O", 0.8859, 0.3986, 0.9733], ["O", 0.6814, 0.835, 0.5485], ["O", 0.3101, 0.4236, 0.5317], ["O", 0.5347, 0.0643, 0.8791], ["O", 0.7008, 0.5201, 0.9429], ["O", 0.3826, 0.245, 0.9053], ["O", 0.8824, 0.4397, 0.5502], ["O", 0.1294, 0.6211, 0.451], ["O", 0.5285, 0.674, 0.5257], ["O", 0.9709, 0.7844, 0.7837], ["O", 0.0666, 0.2972, 0.7959], ["Si", 0.5511, 0.0845, 0.6153], ["Si", 0.731, 0.1915, 0.7203], ["O", 0.1217, 0.6455, 0.9776], ["O", 0.0249, 0.3316, 0.6054], ["Si", 0.9921, 0.9197, 0.9215], ["O", 0.6406, 0.2216, 0.7567], ["O", 0.2741, 0.3314, 0.7686], ["O", 0.3532, 0.8921, 0.6906], ["O", 0.5203, 0.7375, 0.9624], ["O", 0.7153, 0.6387, 0.6712], ["Si", 0.4978, 0.3046, 0.9256], ["Si", 0.3119, 0.2781, 0.8648], ["O", 0.7812, 0.7611, 0.7383], ["Si", 0.5293, 0.1303, 0.4927], ["O", 0.0919, 0.2488, 0.721], ["O", 0.1777, 0.6736, 0.7721], ["O", 0.0704, 0.7933, 0.704], ["O", 0.4224, 0.0457, 0.4791], ["O", 0.3925, 0.8481, 0.5437], ["O", 0.7708, 0.0975, 0.879], ["O", 0.9635, 0.1316, 0.6697], ["O", 0.5411, 0.4047, 0.7928], ["O", 0.2353, 0.6429, 0.6894], ["Si", 0.1616, 0.2887, 0.6042], ["O", 0.1235, 0.1185, 0.4396], ["Si", 0.6425, 0.306, 0.7955], ["Si", 0.8451, 0.7692, 0.868], ["Hf", 0.0948, 0.8732, 0.7549], ["O", 0.9116, 0.8864, 0.8827], ["O", 0.6077, 0.1586, 0.4521], ["Hf", 0.343, 0.7502, 0.6587], ["O", 0.3159, 0.6969, 0.4903], ["O", 0.1273, 0.8917, 0.9108], ["O", 0.1656, 0.0919, 0.9828], ["Si", 0.2365, 0.8434, 0.8848], ["Si", 0.6668, 0.3246, 0.6377], ["O", 0.4881, 0.6592, 0.6505], ["O", 0.1735, 0.2484, 0.8663], ["O", 0.3457, 0.6196, 0.5687], ["O", 0.8922, 0.2776, 0.9036], ["Si", 0.8064, 0.4859, 0.8217], ["O", 0.5158, 0.9503, 0.7368], ["Si", 0.634, 0.5261, 0.8999], ["O", 0.7672, 0.3727, 0.7964], ["O", 0.4733, 0.2508, 0.5117], ["O", 0.447, 0.4467, 0.4699], ["O", 0.3014, 0.511, 0.9442], ["Si", 0.0977, 0.1944, 0.8284], ["O", 0.078, 0.9472, 0.6495], ["O", 0.8182, 0.5945, 0.7906], ["Si", 0.601, 0.9749, 0.698], ["O", 0.6049, 0.4541, 0.6395], ["O", 0.5195, 0.4321, 0.9032], ["O", 0.651, 0.8525, 0.6806], ["Si", 0.0164, 0.8216, 0.6598], ["Si", 0.3921, 0.7094, 0.5318], ["O", 0.3442, 0.0941, 0.748], ["O", 0.7154, 0.5043, 0.8603], ["Si", 0.213, 0.67, 0.8204], ["Hf", 0.3789, 0.4482, 0.7945], ["Si", 0.6418, 0.1555, 0.877], ["O", 0.866, 0.2051, 0.7353], ["O", 0.6082, 0.056, 0.5237], ["Si", 0.6964, 0.9763, 0.5505], ["O", 0.1374, 0.5733, 0.8471], ["O", 0.3011, 0.8499, 0.6129], ["Si", 0.0596, 0.0842, 0.6377], ["Si", 0.6529, 0.6954, 0.548], ["O", 0.6148, 0.6114, 0.4448], ["O", 0.9384, 0.5359, 0.6185], ["O", 0.5413, 0.6343, 0.8935], ["O", 0.1935, 0.802, 0.8386], ["Si", 0.1381, 0.3397, 0.7548], ["O", 0.9356, 0.4573, 0.8391], ["O", 0.1346, 0.5573, 0.5734], ["Si", 0.9048, 0.0674, 0.4994], ["O", 0.9248, 0.5333, 0.4801], ["O", 0.5811, 0.2268, 0.6156], ["O", 0.2553, 0.3988, 0.6067], ["Si", 0.7592, 0.7643, 0.6894], ["O", 0.9626, 0.0608, 0.9247], ["Si", 0.9653, 0.3632, 0.9339], ["Si", 0.3714, 0.9545, 0.7346], ["Si", 0.9878, 0.1504, 0.718], ["O", 0.3301, 0.4181, 0.8566], ["O", 0.3517, 0.547, 0.7473], ["Si", 0.3369, 0.939, 0.5768], ["Si", 0.3772, 0.3494, 0.4965], ["Hf", 0.3704, 0.5718, 0.8931], ["O", 0.9612, 0.8465, 0.9626], ["O", 0.2971, 0.7261, 0.9025], ["O", 0.9815, 0.1351, 0.8474], ["O", 0.7824, 0.7912, 0.8242], ["O", 0.2208, 0.9995, 0.5564], ["O", 0.7926, 0.3418, 0.6147], ["Si", 0.4508, 0.9654, 0.8592], ["O", 0.8371, 0.1839, 0.4809], ["Si", 0.3252, 0.1038, 0.7969]]}, "definitions": "The barrier for holes is the channel's valence edge less the insulator's, and that for electrons is the insulator's conduction edge less the channel's. By our own rule, the glass's valence edge passes over one filled level for every 20 anions, which in oxides usually puts it 0.2 to 0.7 eV under the highest, and with nitrogen can put it further. Its conduction edge passes over up to as many empty levels that are spread over fewer than ten atoms.", "run_times": ["r²SCAN and HSE06 on the channel's crystal in our DFT code (8 atoms): 44 s on 16 vCPUs (Intel Xeon).", "melt, quench and vibrations of the glass with PET-MAD, 6 runs (114 atoms): 2,569 to 2,647 s each on 4 vCPUs (AMD EPYC).", "r²SCAN relaxation of the glass in our DFT code, 6 runs (114 atoms): 123 to 323 s each on 16 vCPUs (AMD EPYC, Intel Xeon).", "levels of the glass in our DFT code, once with HSE06 and twice with dielectric-dependent PBE0, 6 runs (114 atoms): 223 to 369 s each on 16 vCPUs (AMD EPYC, Intel Xeon).", "melt and quench of the insulator on the channel with PET-MAD, 10 runs (245 atoms): 665 to 1,480 s each on 16 vCPUs (AMD EPYC, Intel Xeon).", "r²SCAN relaxation of the stack in our DFT code, 10 runs (245 atoms): 317 to 953 s each on 16 vCPUs (AMD EPYC, Intel Xeon)."]}